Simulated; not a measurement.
{"formula": "Sr2PdSn2", "space_group": "C2/m", "property": "optical response and colour of a metal", "method": {"name": "r²SCAN", "program": "dft", "known_error": "In our tests on 21 metals, its reflectance near 633 nm missed the measured one by 4 percentage points in the median, but by 19 to 28 in copper, TiN and AuAl₂, and in an earlier test by 38 in VN."}, "notes": ["The spectrum is that of independent particles, without local fields or spin–orbit coupling. The free electrons' damping isn't calculated, but taken as 0.1 eV. The transitions between bands are smeared by 0.1 eV, and their lifetimes, which would smooth peaks and dips, are left out.", "A reflectance is a flat surface's at normal incidence, and the colour is that of its mirror reflection in daylight. They and ε are means over polarisations. The film is free-standing and has that mean ε, and the sunlight is AM1.5G. The sphere is far smaller than the wavelength, and a value for a range is a mean over photon energy. The dip is the lowest clear local minimum from 390 to 750 nm, and its place is only rough.", "The lowest plasmon is taken as the first energy at which ε₁ rises through zero with an ε₂ under 2, or under 5 if that zero is sharp. The strongest peak of energy loss can lie far higher. Over 8 eV ε₁ often grazes zero, so the plasmon can be many eV wide, and another zero could have counted. Its energy hasn't been tested against measurement."], "values": {"unscreened_plasma_energy_of_free_electrons_eV": 2.99, "least_unscreened_plasma_energy_over_polarisations_eV": 2.23, "polarisation_of_plasmon_and_onset": "in the direction in which the crystal conducts best", "lowest_plasmon_eV": 11.48, "interband_onset_eV": null, "reflectance_percent": {"450 nm": 46, "550 nm": 46, "633 nm": 46, "650 nm": 45}, "permittivity_at_633_nm": {"ε1": 2.5, "ε2": 16}, "dip_in_reflectance": {"wavelength_nm": 720, "reflectance_percent": 43}, "interband_ε2": {"0.5 eV": 26, "0.75 eV": 21, "1 eV": 16, "1.25 eV": 14, "1.5 eV": 12, "2 eV": 14, "3 eV": 7.5, "5 eV": 5.1}, "colour_CIELAB": {"L*": 74, "a*": -4, "b*": 0, "C*": 4}, "sunlight_absorbed_by_an_opaque_piece_percent": 52, "daylight_through_a_10_nm_film_percent": 30, "width_of_hyperbolic_range_eV": 0.0, "absorption_of_a_small_sphere_in_water_um2_per_um3": {"400 to 700 nm": 21, "700 to 1350 nm": 8.5}, "mean_interband_ε2_from_800_to_2500_nm": 17}, "structure": {"cell": {"a": 11.661, "b": 4.811, "c": 11.674, "beta": 117.8}, "sites": [["Sr", "4i", 0.0037, 0, 0.3306], ["Sr", "4i", 0.1883, 0, 0.1122], ["Pd", "4i", 0.2769, 0, 0.6491], ["Sn", "4i", 0.3428, 0, 0.4432], ["Sn", "4i", 0.4872, 0, 0.1201]], "relaxed_in": "r²SCAN", "starting_structure": "a calculated one from the Alexandria database"}, "ground_state": {"method": "r²SCAN", "program": "dft", "energy_above_hull_meV_per_atom": 29, "magnetic_order": "none"}, "notes_on_the_results": {"notes": ["The free electrons' plasma energy is 2.99 eV (3.7 along b, 2.8 at 40° from a and 2.2 at 13° from c). The plasmon is given for light polarised in the direction in which the crystal conducts best. That polarisation's ε₁ first rises through zero at 1.51 eV, but with an ε₂ of 8.6 that is too damped to count as a plasmon. The lowest zero that is sharp, or has little loss, is the plasmon at 11.48 eV.", "Up to 8 eV, the mean ε₂ of the transitions between bands has a local peak of 16 at 2.3 eV. For light polarised in the direction in which the crystal conducts best, the ε₂ of the transitions between bands is already over 1 at 0.3 eV, the lowest energy that is looked at, so no onset is given. A clear window, in which it stays under 1 just above the plasmon, is looked for only where the plasmon lies under 5 eV.", "At 633 nm, by axis, ε is 0.68 + 20i perpendicular to the ab plane, 1.5 + 11i along b and 5.4 + 15i along a. Depending on the polarisation, the reflectance runs from 40 to 55%, a contrast of 14 points by the unrounded values.", "The absorption of a small sphere of it in water has no strong, clear peak between 0.5 and 5 eV, but rises to 81 μm² per μm³ by 5 eV. The sphere's plasmon needs ε₁ near −3.5 and a small ε₂.", "From 2.28 eV to 3.45 eV, ε₁ is negative for one polarisation and positive for another, and that is the widest of several such stretches. But to count as hyperbolic it has to be larger in size than ε₂ in both, and no such range is 0.05 eV wide. Within that stretch it comes nearest at 2.90 eV, where ε is −3.0 + 7.1i at 6° from c and 3.0 + 7.2i along b."]}, "run_times": {"this_property": ["r²SCAN single point with independent-particle optics (10 atoms, 240 k-points, 177 bands, k·p interpolation between the k-points): 56 s on 16 vCPUs (AMD EPYC)."]}}